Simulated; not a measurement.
{"formula": "GdAuSn", "space_group": "P6_3mc", "property": "surface energy and work function", "of": {"face": "(1 0 -1 0)", "termination": "half a plane of Gd, with AuSn at 1.36 Å beneath it as cut"}, "method": {"name": "r²SCAN on a slab", "program": "dft", "known_error": "In our r²SCAN tests on four faces of Fe and Ni, work functions were 0.25 to 1.0 eV too low, and Fe's mean surface energy matched measurement; other magnets' are untested."}, "notes": ["The slab was started in the crystal's magnetic order, and no other was tried at the face.", "The surface stress is rough: in our test on one face of a metal, it went from 0.8 to 1.9 N/m with the mesh and the thickness.", "The moments are sizes, for each element's outermost atoms, however deep those lie. Each is within a sphere whose radius is about 0.4 of its atom's shortest bond, so a change in that bond at the face changes the value by that alone.", "The cut leaves half of one plane on each side, and a face that ends in a whole plane can have very different values.", "The cut breaks 17.0 Gd–Au (3.02 to 3.64 Å), 17.0 Gd–Sn (3.19 to 3.41 Å), 5.7 Au–Sn (2.82 Å) and 5.7 Gd–Gd (3.75 Å) bonds per nm², for the two new faces together.", "The slab is bare and stoichiometric. A learned potential (PET-OMat, with Tb for Gd) chose its cut and starting positions, from which r²SCAN relaxed it. A reconstruction may have been missed, and no other thickness was tried.", "The values leave out spin–orbit coupling.", "The remaining notes are on the crystal's structure and ground state.", "A real form can lie above another if it is made at high pressure or temperature. DFT can also misrank two forms, as r²SCAN puts rutile above anatase, and hcp Co above bcc.", "r²SCAN can choose the wrong magnetic order in a metal."], "caution": "The crystal's structure or ground state is in some doubt; see the notes after the results.", "values": {"surface_energy_J_per_m2": 1.35, "work_function_eV": 2.64, "tensile_surface_stress_averaged_over_directions_N_per_m": -0.1, "outer_atoms_move_out_from_slab_middle_A": {"Gd": -0.51}, "moment_within_spheres_of_topmost_atoms_μB": {"Gd": 7.13}, "their_moment_within_spheres_in_the_crystal_μB": {"Gd": 7.11}}, "structure": {"cell": {"a": 4.7, "c": 7.505}, "sites": [["Gd", "2a", 0, 0, 0], ["Au", "2b", "1/3", "2/3", 0.1755], ["Sn", "2b", "1/3", "2/3", 0.7754]], "relaxed_in": "r²SCAN", "starting_structure": "a calculated one from the Materials Project", "slab": {"atoms": 24, "thickness_A": 16.3, "surface_cell": {"a": 4.7, "b": 7.51, "gamma": 90.0}}}, "ground_state": {"method": "r²SCAN", "program": "dft", "energy_above_hull_meV_per_atom": 33, "magnetic_order": "antiferromagnetic"}, "notes_on_the_results": {"notes": ["Another cut of this face gives 1.33 J/m².", "The remaining notes are on the crystal's structure and ground state.", "The crystal lies 33 meV per atom above another structure of this formula, one from the Materials Project in space group F-43m.", "A non-collinear magnetic order, of which none was calculated, is likely to be lower."]}, "run_times": {"this_property": ["The learned potential PET-OMat, first guess at the structure, which DFT may not use (12 atoms): 9 s on 4 vCPUs (Intel Xeon).", "The learned potential PET-OMat, screening and relaxations of candidate slabs, 3 runs (at most 96 atoms): from 42 s (1 face) to 2.7 min (12 faces) on 16 vCPUs (Intel Xeon), summing to 4.2 min.", "r²SCAN relaxation in a fixed cell, 6 runs (spin-polarised, cell with vacuum): from 2.4 min (24 atoms, 40 k-points, 6 steps) to 9.6 min (48 atoms, 16 k-points, 6 steps) on 16 vCPUs (Intel Xeon), summing to 31 min.", "r²SCAN single point, 10 runs (spin-polarised): from 60 s (12 atoms, 756 k-points) to 8.2 min (48 atoms, 30 k-points, cell with vacuum) on 16 vCPUs, summing to 31 min.", "Together these used 18 vCPU-hours.", "These runs were for 6 cuts of its faces together."]}}